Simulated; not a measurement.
{"formula": "C16H8F3NS3", "space_group": "P-1", "property": "refractive index and optical absorption", "method": {"name": "r²SCAN+rVV10 by independent particles, moved to HSE06's gap, without excitons, local fields, phonons or spin–orbit coupling", "program": "dft", "known_error": "In our tests on three crystals of molecules or rare-gas atoms the refractive index was 6 to 9% too high, partly because their relaxed cells are denser than the measured ones."}, "notes": ["Local fields, which are strong in a molecule or a molecular ion, would lower the index most along its bonds, and can halve the birefringence.", "The onsets rest on HSE06's gap, which is too narrow in such crystals, and leave out excitons, which lower a real edge and so take back much of that error, or reverse it. In our two tests, that gap lay 0.3 and 0.4 eV above the measured edge of absorption.", "Coordinates of k are in the reciprocal axes of the conventional cell."], "caution": "The crystal's structure or ground state is in some doubt; see the notes after the results.", "structure": {"cell": {"a": 4.154, "b": 12.86, "c": 13.436, "alpha": 78, "beta": 88.62, "gamma": 87.47}, "sites": [["C", "2i", 0.0008, 0.277, 0.455], ["C", "2i", 0.0106, 0.2903, 0.9293], ["C", "2i", 0.0766, 0.364, 0.8405], ["C", "2i", 0.0766, 0.3824, 0.452], ["C", "2i", 0.106, 0.1838, 0.9384], ["C", "2i", 0.1119, 0.2281, 0.3762], ["C", "2i", 0.1625, 0.6733, 0.9843], ["C", "2i", 0.1905, 0.7783, 0.46], ["C", "2i", 0.2404, 0.3311, 0.7608], ["C", "2i", 0.2546, 0.4383, 0.3714], ["C", "2i", 0.2769, 0.1516, 0.859], ["C", "2i", 0.2914, 0.2839, 0.2959], ["C", "2i", 0.3485, 0.2253, 0.7687], ["C", "2i", 0.3621, 0.3893, 0.2928], ["C", "2i", 0.4803, 0.8068, 0.3167], ["C", "2i", 0.4822, 0.9081, 0.3365], ["H", "2i", -0.0031, 0.4466, 0.8333], ["H", "2i", -0.0068, 0.4185, 0.5142], ["H", "2i", 0.0475, 0.1258, 1.0065], ["H", "2i", 0.056, 0.1463, 0.3768], ["H", "2i", 0.2839, 0.3872, 0.6902], ["H", "2i", 0.3088, 0.5204, 0.37], ["H", "2i", 0.3758, 0.2452, 0.2354], ["H", "2i", 0.5029, 0.4325, 0.2297], ["N", "2i", 0.3151, 0.7356, 0.387], ["S", "2i", 0.2708, 0.913, 0.4468], ["S", "2i", 0.3254, 0.9848, 0.7383], ["S", "2i", 0.432, 0.0186, 0.8772], ["F", "2i", 0.0385, 0.3612, 0.0783], ["F", "2i", 0.3266, 0.7524, 0.925], ["F", "2i", 0.3735, 0.5922, 0.0172]], "relaxed_in": "r²SCAN+rVV10", "starting_structure": "a measured one from the Crystallography Open Database"}, "values": {"refractive_index_at_long_wavelengths": 1.96, "electronic_permittivity": 3.84, "refractive_index_at_589_nm": 2.08, "refractive_index_at_589_nm_by_polarisation": {"at 28° from a": 1.65, "at 9° from b": 2.17, "at 36° from c": 2.34}, "birefringence_at_long_wavelengths": 0.548, "birefringence_at_589_nm": 0.687, "abbe_number": null, "onset_of_direct_absorption_at_1_per_μm_eV": 2.64, "onset_above_band_gap_eV": 0.21, "onset_of_direct_absorption_at_10_per_μm_eV": 3.25, "direct_absorption_at_589_nm_per_μm": 0, "efficiency_of_an_ideal_solar_cell_0.5_μm_thick_by_direct_absorption_percent": 8.3}, "ground_state": {"method": "r²SCAN+rVV10", "program": "dft", "energy_above_hull_meV_per_atom": 270, "magnetic_order": "none"}, "notes_on_the_results": {"notes": ["Every transition is moved up by 0.69 eV, which makes the least direct gap 2.64 eV, as in HSE06. The band gap in HSE06 is 2.43 eV, and without phonons nothing is absorbed between the two.", "The transition across r²SCAN+rVV10's least direct gap, at the zone-boundary point k = (0.5, 0.5, 0.5), is weak: its Kane energy 2|p|²/m is 0.18 eV, as a mean over polarisations. That is summed over the 2 transitions within about 0.03 eV of the lowest. The first transition at that point whose mean Kane energy is 1 eV or more lies 0.56 eV higher.", "Some polarisation reaches 1 per μm at 2.64 eV, and at 3.02 eV all of them do, a spread of 0.38 eV. The first polarisation lies at 41° from b and the last at 19° from c, 88° apart.", "Up to 10 eV, the mean ε₂, smoothed by 0.1 eV, has 6 peaks, of which the lowest in energy and the most prominent are 2.8 at 4.0 eV, 3.7 at 4.4 eV, 3.4 at 5.6 eV and 3.1 at 6.2 eV.", "The mean index rises by 0.1428 from 656 to 486 nm, for an Abbe number of 7.5, which doesn't count, since the crystal absorbs at or near those wavelengths.", "Sunlight (AM1.5G) offers 7.1 mA/cm² above the band gap of 2.43 eV, of which a film 500 nm thick on a mirror, with no reflection at its front, absorbs 4.2 by direct transitions. With only the radiative loss of a perfect absorber with that gap, a film's efficiency would be 8.3%.", "The remaining notes are on the crystal's structure and ground state.", "In our tests on crystals of molecules, so narrow a gap in r²SCAN+rVV10 was typically 25 to 40% narrower than HSE06's, which may itself be too narrow."]}, "run_times": {"this_property": ["HSE06 single point with band energies (62 atoms, 12 k-points, bands at 4 k-points): 43 s on 32 vCPUs (Intel Xeon).", "r²SCAN+rVV10 single point with independent-particle optics (62 atoms, 28 k-points, 277 bands, k·p interpolation between the k-points): 53 s on 16 vCPUs (Intel Xeon).", "r²SCAN+rVV10 single point with independent-particle optics (62 atoms, 28 k-points, 1 k-point for the optics, 83 empty bands): 53 s on 16 vCPUs (Intel Xeon).", "Together these used 51 vCPU-minutes."]}}